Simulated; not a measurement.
{"formula": "Rb3Y3PaSe8", "space_group": "R-3m", "property": "relaxed structure and formation energy", "method": {"name": "r²SCAN+rVV10", "program": "dft", "known_error": "On compounds of Pa to Cm in our tests, with or without rVV10, it missed over 50 measured formation enthalpies by 0.07 to 0.08 eV per atom and 147 volumes by 2.2% on average. Its competing phases and elements may have used any of our builds. Put on one zero, their energies agreed within 0.13 meV per atom in nine of ten, but about one magnetic run in fifty ended in another state."}, "notes": ["A learned potential took the relaxation's first steps, and DFT finished it. No distortion of lower symmetry was looked for, except any that an order of spins or orbitals brings, so the crystal may be unstable against one.", "The values with spin–orbit coupling rest on a further run, with no atom moved and the spins started along c. All the others leave it out. With Pa to Cm we haven't tested the coupling's effect on the formation energy against measurement, and it can differ much between functionals and between programs.", "The hull is built from a list of measured and predicted phases of these elements, in the same method. Most of those were relaxed by a learned potential and then loosely by DFT, which in a few left the potential's cell as it was.", "In our tests the cohesive energies of 22 transition metals missed by 0.4 eV per atom on average, and a compound carries its elements' errors in proportion.", "In our tests the cohesive energies of Th to Cm missed by up to 1 eV per atom.", "A label such as Se1 counts that element's sites, in the structure's order.", "The formation energy is relative to bcc Rb, hcp Y (ferromagnetic in r²SCAN+rVV10, unlike the real metal; the moments lower that metal by about 40 meV per Y atom), tetragonal Pa and trigonal Se.", "Our list of phases has no other structure of this formula, so none was compared.", "Few compounds of Pa have been made, so a missing competing phase is likelier than usual.", "A partly filled 5f shell has several states in r²SCAN, and a calculation can end in one that is up to 0.1 eV per atom above the lowest, with another gap and another ranking of the magnetic orders.", "The moments on protactinium are the spins alone, without the orbital moment, which opposes the spin and is usually as large or larger. The real moments on protactinium, and their order, may be quite different, or they may vanish.", "Protactinium has no stable isotope, so this crystal is radioactive.", "Its gap is called direct or indirect in the zone of the magnetic cell, which is twice as large as the crystal's primitive cell and folds its bands. r²SCAN puts the filled 5f levels of protactinium too high and the empty ones too low, so the real gap may be much wider than r²SCAN's.", "With spin–orbit coupling a gap in r²SCAN+rVV10 is usually too narrow, so it needn't be nearer the real one than the gap without.", "r²SCAN+rVV10 can choose the wrong magnetic order, or give one to a crystal that really has none."], "caution": "Some of these results are doubtful; see the notes after them.", "values": {"formation_energy_eV_per_atom": -1.958, "energy_above_hull_meV_per_atom": 4, "cohesive_energy_eV_per_atom": 4.89, "band_gap_eV": 0.73, "gap_is_direct": true, "least_direct_gap_eV": 0.73, "density_g_per_cm3": 4.76, "volume_Å3_per_atom": 32.22, "magnetic_order": "antiferromagnetic", "kind_of_order_is_decided_in_this_method": false, "net_moment_μB_per_formula_unit": 0.0, "formation_energy_with_spin_orbit_eV_per_atom": -1.957, "band_gap_with_spin_orbit_eV": 0.58, "dimensions_of_bonding": 3, "is_polar": false, "nearest_neighbours_Å": {"Pa–Se": 2.88, "Y–Se": 2.88, "Rb–Se": 3.42}, "neighbours": {"Rb": "6 Se (2 at 3.42 and 4 at 3.43 Å)", "Y": "6 Se at 2.88 Å [YSe₆ octahedron, angles 87 to 93°]", "Pa": "6 Se at 2.88 Å [PaSe₆ octahedron, angles 87 to 93°]", "Se1": "3 Y at 2.88 Å and 3 Rb at 3.42 Å", "Se2": "2 Y at 2.88 Å, 1 Pa at 2.88 Å and 2 Rb at 3.43 Å"}, "lowest_mixture_of_other_formulas": [{"formula": "RbYSe2", "space_group": "R-3m", "share_of_atoms": 0.8, "formation_energy_eV_per_atom": -2.043, "structure_is_by_analogy": true}, {"formula": "PaSe2", "space_group": "Pnma", "share_of_atoms": 0.2, "formation_energy_eV_per_atom": -1.637, "structure_is_by_analogy": true}], "energy_above_that_mixture_meV_per_atom": 4}, "structure": {"cell": {"a": 8.353, "c": 23.996}, "sites": [["Rb", "9d", 0.5, 0, 0.5], ["Y", "9e", 0.5, 0, 0], ["Pa", "3a", 0, 0, 0], ["Se", "6c", 0, 0, 0.268], ["Se", "18h", 0.1667, 0.8333, 0.0653]], "relaxed_in": "r²SCAN+rVV10", "before_relaxation": {"source": "a calculated one from the Alexandria database", "space_group": "R-3m", "cell": {"a": 8.428, "c": 24.404}, "sites": [["Rb", "9d", 0.5, 0, 0.5], ["Y", "9e", 0.5, 0, 0], ["Pa", "3a", 0, 0, 0], ["Se", "6c", 0, 0, 0.2685], ["Se", "18h", 0.1658, 0.8342, 0.0642]]}}, "notes_on_the_results": {"notes": ["Through its 6 Se, Y shares edges with 4 Y and 2 Pa. Through its 6 Se, Pa shares edges with 6 Y. That count leaves out Rb.", "The magnetic order is undecided, since the lowest states are too close to rank with confidence. The spins lie 8.4 Å or more apart and hardly couple, so they would be paramagnetic at all but the lowest temperatures.", "Spin–orbit coupling changes the gap by at most a third, and on average narrows the direct gaps by under a third of the least one, so the bands are taken not to be inverted by it. Its band edges weren't searched for again with spin–orbit coupling, so its gap with that may be too wide."]}, "run_times": {"relaxation_and_ground_state": ["The learned potential PET-MAD, first guess at the structure, which DFT may not use (15 atoms): 20 s on 4 vCPUs (AMD EPYC).", "r²SCAN+rVV10 single point, 4 runs (15 atoms): from 10 s (3×3×3 k-mesh, light settings) to 25 s (25 k-points, spin-polarised) on 4 vCPUs (Intel Xeon), summing to 69 s.", "r²SCAN+rVV10 single point, 6 runs (spin-polarised): from 12 s (15 atoms, 108 k-points) to 72 s (30 atoms, 54 k-points) on 16 vCPUs (Intel Xeon), summing to 2.6 min.", "r²SCAN+rVV10 relaxation (15 atoms, 50 k-points, spin-polarised, 5 steps): 28 s on 16 vCPUs (Intel Xeon).", "r²SCAN+rVV10 single point with band energies, 3 runs (30 atoms, spin-polarised): from 39 s (18 k-points, bands at 12 k-points) to 2.0 min (54 k-points, bands at 74 k-points) on 16 vCPUs (Intel Xeon), summing to 3.9 min.", "r²SCAN+rVV10+SOC single point with band energies (30 atoms, 18 k-points, bands at 12 k-points): 2.1 min on 16 vCPUs (Intel Xeon).", "Together these used 2.5 vCPU-hours."]}}